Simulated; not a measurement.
{"formula": "Zr2OsSi2", "space_group": "P4/mbm", "property": "Mössbauer parameters", "of": {"nucleus": "189Os"}, "method": {"name": "r²SCAN", "program": "dft", "known_error": "These runs use's own PAW data, which differ from the ground state's."}, "notes": ["The parameters are for atoms at rest. Velocities are for the γ ray of 36.2 keV. The coupling is eQVzz, for the ground level's tabulated quadrupole moment Q of +860 mb (Stone, IAEA, INDC(NDS)-0833, 2021).", "The isomer shift is against a source of ¹⁸⁹Ir, from the density at the nucleus by a straight line that is fitted to the measured shifts of 5 sites. So few sites, none of them in an alloy, make the known error itself unsure, and three of them are complex ions, which we calculated in salts of our own choice. We haven't compared this nucleus's calculated couplings with measured ones.", "Spin–orbit coupling is left out, which can move the gradients at and beside Os. In our tests it moved some heavy elements' by next to nothing, and Bi's in Bi₂Se₃ by over half."], "caution": "Some of these results are doubtful; see the notes after them.", "structure": {"cell": {"a": 6.315, "c": 4.176}, "sites": [["Zr", "4g", 0.1741, 0.6741, 0], ["Os", "2b", 0, 0, 0.5], ["Si", "4h", 0.3645, 0.8645, 0.5]], "relaxed_in": "r²SCAN", "starting_structure": "a calculated one from the Open Quantum Materials Database"}, "values": {"sites": {"Os": {"isomer_shift_mm_per_s": 0.11, "quadrupole_coupling_mm_per_s": 0.11, "Vzz_1e21_V_per_m2": 0.152, "asymmetry": 0, "Vzz_axis": "along c"}}}, "ground_state": {"method": "r²SCAN", "program": "dft", "energy_above_hull_meV_per_atom": 12, "magnetic_order": "none"}, "notes_on_the_results": {"notes": ["At Os, a coarser mesh of k-points changes the quadrupole coupling by 0.01 mm/s.", "By Löwdin's projections in the DFT code, Os's d orbitals hold 7.16 electrons, and dxy + dx²−y² − (dxz + dyz)/2 − dz² is −0.18, with z along the axis of Vzz. These counts move charge from anions to cations, so they compare only between sites with like neighbours, and to about 0.03 electron. A positive imbalance makes Vzz more positive, but uneven p orbitals, which aren't counted, often outweigh it."]}, "run_times": {"this_property": ["r²SCAN single point with electric field gradients (10 atoms, 2,268 k-points): 50 s on 4 vCPUs (Intel Xeon).", "r²SCAN single point with electric field gradients on a coarser k-mesh as a check (10 atoms, 1,078 k-points): 33 s on 4 vCPUs (Intel Xeon).", "r²SCAN single point (10 atoms, 512 k-points): 25 s on 4 vCPUs (Intel Xeon).", "Together these used 7.2 vCPU-minutes."]}}